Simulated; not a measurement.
{"step": "Si• + NH₃ → Si–NH₂ + H", "site": "a dangling bond on Si, backed by three O", "place": "4.3 Å into the amorphous SiO₂ from interface 2, strained Si₀.₇₅Ge₀.₂₅(110) under SiO₂", "stack": "SiO₂ on strained Si₀.₇₅Ge₀.₂₅(110)", "series": ["a molecule that passivates one dangling bond and frees an H atom (at H127, a dangling bond on Si, backed by three O) in a stack of SiO₂ on strained Si₀.₇₅Ge₀.₂₅(110), by the molecule", "the step X• + NH₃ → X–NH₂ + H (X is the site's own atom), at the dangling bonds in a stack of SiO₂ on strained Si₀.₇₅Ge₀.₂₅(110)", "X• + NH₃ → X–NH₂ + H (X is the site's own atom), at the dangling bond that H127 leaves in a stack of SiO₂ on Si(110), and in stacks of the same bonding, by the channel's share of Ge"], "model": "The clean cell has 231 atoms and is 10.9 × 11.5 Å in the plane. It repeats 19 Å of Si₀.₇₅Ge₀.₂₅ and 12 Å of amorphous SiO₂, with no vacuum. In the plane the Si₀.₇₅Ge₀.₂₅ has r²SCAN's lattice constant of Si (a = 5.444 Å). The alloy has its share of Ge in each plane, at random, but its atoms that bond to the film's anions are all Si, and so are those that bear H. Its band edges are those of a 16-atom cell, which in r²SCAN lay within 0.06 eV (about 10% of the gap) of the mean of six random 64-atom ones. The film is one small, fully bonded network of about 2.3 g/cm³, which stands in for the glass. The channel's atoms with one, two and three bonds to O number 10, 1 and 0 at interface 1, and 10, 0 and 0 at interface 2. The cell has the bonds of a model of SiO₂ on Si(110). That is one of 48 networks that were annealed by switching bonds under a model of springs, with six H atoms on chosen sorts of site. The learned potential PET-MAD relaxed the lowest, and r²SCAN chose among eight for a low energy, a clean gap, a small field in the channel and a usual density. The cell was aged until 47 anneals and pushes with PET-MAD proposed nothing that r²SCAN put 0.01 eV lower. r²SCAN then relaxed its atoms and its period. A real interface has many local structures, and this is only one.", "method": "Plane-wave PAW DFT in our DFT code, with waves that fade out about a cutoff of 510 eV and end at 561, the one k-point (¼, ¼, ¼) and 0.01 eV of Gaussian smearing. A model of springs sketched routes for this step, with its possible partners and the sides from which they meet. PET-MAD and another learned potential followed those, and proposed 7 routes. The meta-GGA r²SCAN took a single point at each one's top, and relaxed the ends of each, with all atoms free in a fixed lattice. It ran a climbing-image nudged elastic band of five inner images on 3 of them, and the one with about the lowest top is given, with a preference for the named bonds and for low ends. The screened hybrid HSE06 then relaxed that route's ends and band again. The values in the double range-separated hybrid HISS and the long-range corrected hybrid LC-ωPBE are single points on HSE06's structures. The values in r²SCAN+rVV10 and the GGA RPBE are single points on r²SCAN's structures. The periodic images of each stage's fitted dipole are removed by this study's own model of layered dielectrics. Every functional's start, top and end were solved with a search for lower electronic states. This is one step at one site of one model, and another mechanism can be lower. The energies have no vibrations, tunnelling or temperature.", "known_errors": "Against 10 measured activation energies of H₂'s reaction with dangling bonds and of the H's loss, with zero-point terms, HSE06 was 0.35 eV off on average (16% of their size). That missed our marks, but beat predicting no change between like cases. The others' mean misses were: HISS 0.36 eV (17%), r²SCAN 0.39 eV (18%). At the Si and Ge of a channel, its barriers counted from H₂ in the gas were on average 0.33 eV too low (21%), and its energies to free an H atom 0.48 eV too high (18%). Some of the measured barriers count from H₂ dissolved in the oxide, which could move that first error by 0.1 eV (6%) either way. Those are all in Si, SiGe, SiC or SiO₂, and no other material's, passivant's or step's energy was checked. In 162 cases drawn at random, a wider search from another seed found a top over 0.1 eV lower in r²SCAN for 11, by up to 1.05 eV (65% of its barrier). In 124 cases, VASP's r²SCAN barrier on the same structures differed by 0.01 eV on average (0.9%). A site alone was relaxed once from the clean stack's structure, with no search for lower forms. ", "notes": ["In HSE06 and r²SCAN the step between the relaxed ends differs from its name, as Si126–N232 is bonded at both ends.", "In HSE06 and r²SCAN the program warned that an end may lie above its minimum, which would make the barrier from it too low.", "In r²SCAN another route's end, with the products placed otherwise, lies 0.86 eV under this one's, so the barrier from there is that much higher.", "In HSE06, HISS, LC-ωPBE, r²SCAN, r²SCAN+rVV10 and RPBE the start has an electron in the stack's own bands, or on atoms further from the site. Its energy then may depend on this thin cell, so no barrier or reaction energy uses it."], "conventions": "The reaction energy is the end's less the start's. Each is this route's own local minimum, with the reactants or the products side by side, and their lowest form can lie well under it. Atoms keep their numbers in the clean stack, but for added ones and the site's own H, which follow those, and z runs across the layers. Each near atom is given in one periodic image, so a bond may cross the cell's edge. An IAO charge is an atom's charge in our DFT code's intrinsic atomic orbitals.", "bonds_in_HSE06": {"broken": ["N232–H235"]}, "reverse_barrier_eV": {"HSE06": 0.38, "HISS": 0.54, "LC-ωPBE": 0.52, "r²SCAN": 0.26, "r²SCAN+rVV10": 0.26, "RPBE": 0.15}, "eV over the neutral dangling bond alone and NH₃ in the gas": {"top": {"HSE06": 0.46, "HISS": 0.43, "LC-ωPBE": 0.49, "r²SCAN": 0.1, "r²SCAN+rVV10": -0.15, "RPBE": 0.95}, "end": {"HSE06": 0.07, "HISS": -0.11, "LC-ωPBE": -0.03, "r²SCAN": -0.16, "r²SCAN+rVV10": -0.41, "RPBE": 0.8}}, "paths": {"HSE06": {"distance_along_it_angstrom": [0.0, 1.8, 2.7, 3.92, 5.22, 6.49, 7.63], "uncorrected_energy_eV": [0.0, 1.99, 1.8, 1.84, 1.68, 1.59, 1.61], "lengths_angstrom": {"Si126–N232": [1.83, 1.73, 1.68, 1.68, 1.67, 1.67, 1.67], "N232–H235": [1.04, 1.49, 2.04, 2.32, 2.85, 3.66, 3.79]}}, "r²SCAN": {"distance_along_it_angstrom": [0.0, 0.97, 1.94, 2.65, 4.57, 5.91, 6.99], "uncorrected_energy_eV": [0.0, 0.07, 1.78, 1.66, 1.58, 1.51, 1.51], "lengths_angstrom": {"Si126–N232": [1.83, 1.84, 1.73, 1.68, 1.67, 1.67, 1.67], "N232–H235": [1.04, 1.02, 1.55, 2.07, 2.73, 3.74, 3.85]}}}, "hydrogen's_vibrations_in_r²SCAN": {"moving_atoms_with_all_others_held": ["H235"], "harmonic_modes_per_cm": {"start": [1188, 1289, 3016], "top": ["1129i", 600, 688], "end": [204, 254, 419]}, "zero_point_energy_to_add_eV": {"barrier": {"H": -0.261, "D": -0.184}, "reverse_barrier": {"H": 0.026, "D": 0.018}, "reaction_energy": {"H": -0.286, "D": -0.202}}}, "rates": {"about": "Estimates as (kT/h) exp(−barrier/kT), with any zero-point term above, and with no entropy or tunnelling. They are for atoms that already lie as at that end, so the supply of a reactant isn't in them. A barrier under 0.15 eV has none, nor has a path with no top between its ends, or an end that is held or that lies over a dip. The isotope ratio is from the harmonic partition functions of the modes above. An error of 0.1 eV is a factor of 18 at 125 °C, and of 6 at 400 °C.", "reverse at 125 °C": {"log10_per_second": {"HSE06": 7.8, "HISS": 5.8, "LC-ωPBE": 6.0, "r²SCAN": 9.3, "r²SCAN+rVV10": 9.3, "RPBE": 10.7}, "spread_in_decades": 4.9, "rate_over_that_with_D_for_every_moving_H": 1.2}, "reverse at 400 °C": {"log10_per_second": {"HSE06": 10.1, "HISS": 8.9, "LC-ωPBE": 9.1, "r²SCAN": 11.0, "r²SCAN+rVV10": 11.0, "RPBE": 11.8}, "spread_in_decades": 2.9, "rate_over_that_with_D_for_every_moving_H": 1.3}}, "electrons_in_HSE06": {"gap of Si₀.₇₅Ge₀.₂₅, eV": 0.9, "start": {"iao_charges": {"N232": -0.74, "H233": 0.36, "H234": 0.36, "H235": 0.35, "Si126": 1.82}, "hirshfeld_spins": {"Si39": 0.02, "Si60": 0.01, "Si70": 0.01, "Si48": 0.01}}, "top": {"iao_charges": {"N232": -0.84, "H233": 0.34, "H234": 0.34, "H235": -0.04, "Si126": 1.8}, "hirshfeld_spins": {"H235": 0.38, "N232": 0.17}, "localised orbitals over the valence edge of Si₀.₇₅Ge₀.₂₅": [{"eV": 1.35, "spin": "up", "filling": 0.95, "largest_shares": {"H235": 0.46, "N232": 0.18}}]}, "end": {"iao_charges": {"N232": -1.0, "H233": 0.32, "H234": 0.32, "H235": 0.03, "Si126": 1.77}, "hirshfeld_spins": {"H235": 0.75}, "localised orbitals over the valence edge of Si₀.₇₅Ge₀.₂₅": [{"eV": -2.21, "spin": "up", "filling": 1.0, "largest_shares": {"N232": 0.56}}, {"eV": -2.21, "spin": "down", "filling": 1.0, "largest_shares": {"N232": 0.51}}]}}, "ends_in_HSE06": {"start": [{"atom": "N232", "bonds_angstrom": {"H234": 1.02, "H233": 1.022, "H235": 1.037, "Si126": 1.827}, "bond_angles_degrees": [105.7, 106.6, 108.6, 109.9, 112.4, 113.2]}, {"atom": "H233", "bonds_angstrom": {"N232": 1.022}}, {"atom": "H234", "bonds_angstrom": {"N232": 1.02}}, {"atom": "H235", "bonds_angstrom": {"N232": 1.037}}, {"atom": "Si126", "bonds_angstrom": {"O208": 1.565, "O172": 1.578, "O204": 1.594, "N232": 1.827}, "bond_angles_degrees": [102.1, 104.0, 109.1, 112.2, 113.4, 114.8]}], "end": [{"atom": "N232", "bonds_angstrom": {"H234": 1.003, "H233": 1.005, "Si126": 1.666}, "bond_angles_degrees": [113.3, 122.6, 124.1]}, {"atom": "H233", "bonds_angstrom": {"N232": 1.005}}, {"atom": "H234", "bonds_angstrom": {"N232": 1.003}}, {"atom": "H235", "bonds_angstrom": {}}, {"atom": "Si126", "bonds_angstrom": {"O208": 1.592, "O172": 1.61, "O204": 1.641, "N232": 1.666}, "bond_angles_degrees": [105.3, 106.5, 108.7, 109.5, 111.1, 115.4]}]}, "near_atoms_in_HSE06_angstrom": {"start": {"H235": [-0.19, 0.02, 1.25], "N232": [-0.91, -0.67, 0.97], "H233": [-1.78, -0.35, 1.41], "H234": [-1.06, -0.61, -0.03], "O164": [0.85, 1.23, 2.08], "O206": [-1.94, 1.71, -0.56], "O190": [1.75, -0.26, -1.8], "O194": [-0.27, -1.88, -1.76], "Si132": [0.43, -0.69, -2.6], "Si126": [-0.52, -2.37, 1.52], "O180": [-0.67, 0.48, -2.56], "Si141": [-1.2, 1.89, -2.02], "O201": [2.8, 1.0, 0.21], "O204": [0.31, -3.11, 0.38], "Si149": [2.18, 1.92, 1.39], "Si138": [2.92, 0.76, -1.4], "O172": [0.26, -2.16, 2.88], "Si139": [-0.06, -3.36, -1.19], "Si145": [0.18, 1.82, 3.47], "O218": [-1.33, 1.27, 3.5], "O208": [-1.95, -2.98, 1.74], "O212": [2.62, -1.05, 3.02], "O162": [-3.98, 1.11, 0.93], "Si143": [1.71, -2.27, 3.58], "O196": [-3.49, -0.03, 3.22], "Si135": [-2.48, 0.53, 4.37], "Si151": [-4.62, 0.75, 2.36], "O199": [2.43, -3.65, 3.16], "Si147": [-3.27, -3.89, 1.77], "H129": [4.03, -3.52, -1.37], "O128": [4.43, -3.17, -0.58]}, "top, those over 0.1 Å from the start": {"H235": [0.0, 0.0, 0.0], "N232": [-0.99, -0.7, 0.87], "H233": [-1.08, 0.02, 1.57], "H234": [-1.79, -0.66, 0.26], "O190": [1.85, -0.33, -1.9], "Si126": [-0.55, -2.27, 1.48], "O172": [0.28, -2.04, 2.83], "O208": [-1.83, -3.12, 1.85], "H129": [4.02, -3.43, -1.27], "O128": [4.49, -3.14, -0.48]}, "end, those over 0.1 Å from the start": {"H235": [2.64, -1.77, 0.52], "H233": [-0.45, 0.12, 1.15], "H234": [-1.76, -0.52, 0.32], "O194": [-0.29, -1.97, -1.85], "Si126": [-0.55, -2.22, 1.45], "O218": [-1.32, 1.36, 3.58], "O208": [-1.84, -3.1, 1.78], "H129": [3.83, -2.87, -0.18], "O128": [4.52, -3.3, -0.7]}}, "other_routes_in_r²SCAN": ["Its top lies 0.00 eV over the given one's, and in it Si126–N232 doesn't change as named.", "Its top lies 0.07 eV over the given one's, and in it Si126–N232 doesn't change as named."], "run_times": ["r²SCAN relaxation in our DFT code (231 atoms): 51 s on 16 vCPUs (AMD EPYC).", "r²SCAN single point with a search for lower states in our DFT code, 2 runs (230 to 231 atoms): 155 to 240 s each on 16 vCPUs (AMD EPYC).", "sketches of the reaction's routes from a model of springs: 4 s on 2 vCPUs (AMD EPYC).", "searches for saddles and their ends with a learned potential, and not DFT (234 atoms): 15 s on one shared H100.", "r²SCAN single point in our DFT code, 7 runs (234 atoms): 82 to 348 s each on 16 vCPUs (AMD EPYC, Intel Xeon).", "r²SCAN relaxation of a reaction's end in our DFT code, 15 runs (230 to 234 atoms): 188 to 760 s each on 16 vCPUs (AMD EPYC, AMD EPYC 9755, Intel Xeon).", "search of the reaction's routes with the learned potential PET-MAD (234 atoms): 1,093 s on 16 vCPUs (AMD EPYC).", "r²SCAN elastic band in our DFT code, 3 runs (234 atoms): 2,230 to 8,863 s each on 32 vCPUs (AMD EPYC, Intel Xeon).", "r²SCAN single point with a search for lower states in our DFT code, 3 runs (234 atoms): 14 to 25 s each on one H100.", "HSE06 relaxation in our DFT code (231 atoms): 279 s on 16 vCPUs (AMD EPYC).", "HSE06 single point with a search for lower states in our DFT code, 2 runs (230 to 231 atoms): 30 to 31 s each on one H200.", "HSE06 relaxation of a reaction's end in our DFT code, 2 runs (234 atoms): 28 to 32 s each on one H100.", "HSE06 elastic band in our DFT code (234 atoms): 523 s on one H100.", "HSE06 single point with a search for lower states in our DFT code, 3 runs (234 atoms): 38 to 90 s each on one H100.", "HSE06 relaxation of a reaction's end in our DFT code (230 atoms): 19 s on one H200.", "HISS single point with a search for lower states in our DFT code, 4 runs (230 to 234 atoms): 47 to 82 s each on one H100.", "HISS single point with a search for lower states in our DFT code (231 atoms): 48 s on one H200.", "RPBE single point with a search for lower states in our DFT code, 3 runs (234 atoms): 13 to 20 s each on one H100.", "RPBE single point with a search for lower states in our DFT code, 2 runs (230 to 231 atoms): 116 to 168 s each on 16 vCPUs (AMD EPYC).", "r²SCAN+rVV10 single point with a search for lower states in our DFT code, 3 runs (234 atoms): 14 to 25 s each on one H100.", "r²SCAN+rVV10 single point with a search for lower states in our DFT code, 2 runs (230 to 231 atoms): 125 to 265 s each on 16 vCPUs (AMD EPYC).", "LC-ωPBE single point with a search for lower states in our DFT code, 3 runs (234 atoms): 71 to 134 s each on one H100.", "LC-ωPBE single point with a search for lower states in our DFT code, 2 runs (230 to 231 atoms): 73 to 74 s each on one H200.", "r²SCAN displacements of hydrogen in our DFT code, 3 runs (234 atoms): 410 to 961 s each on 16 vCPUs (Intel Xeon, Intel Xeon 6975P-C)."]}